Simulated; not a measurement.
{"formula": "BaLaAuTe2S", "space_group": "Cmcm", "property": "Mössbauer parameters", "of": {"nucleus": "197Au"}, "method": {"name": "r²SCAN+rVV10", "program": "dft", "known_error": "Those of linear gold(I) were 11 to 38% too small, and those of square-planar gold(III) up to 1.9 mm/s off, most of all where the measured one is near zero."}, "notes": ["Spin–orbit coupling is left out, which can move the gradients at and beside Au and Te. In our tests it moved some heavy elements' by next to nothing, and Bi's in Bi₂Se₃ by over half.", "The remaining notes are on the crystal's structure and ground state.", "Without spin–orbit coupling, a narrow gap in r²SCAN+rVV10 of a compound of Sb, Te, Hg or Tl can be too wide as well as too narrow."], "structure": {"cell": {"a": 4.458, "b": 14.866, "c": 10.985}, "sites": [["Ba", "4c", 0, 0.2761, 0.25], ["La", "4a", 0, 0, 0], ["Au", "4c", 0, 0.5256, 0.25], ["Te", "8f", 0, 0.3507, 0.5624], ["S", "4c", 0, 0.931, 0.25]], "relaxed_in": "r²SCAN+rVV10", "starting_structure": "a calculated one from the Open Quantum Materials Database"}, "values": {"sites": {"Au": {"isomer_shift_mm_per_s": null, "quadrupole_splitting_mm_per_s": -0.75, "Vzz_1e21_V_per_m2": -7.02, "asymmetry": 0.13, "Vzz_axis": "along c"}}}, "ground_state": {"method": "r²SCAN+rVV10", "program": "dft", "energy_above_hull_meV_per_atom": 52, "magnetic_order": "none"}, "notes_on_the_results": {"notes": ["The parameters are for atoms at rest. Velocities are for the γ ray of 77.3 keV. The splitting has the sign of eQVzz, for the ground level's tabulated quadrupole moment Q of +547 mb (Stone, IAEA, INDC(NDS)-0833, 2021).", "At Au the isomer shift comes out as −1.09 mm/s.", "By Löwdin's projections in the DFT code, Au's d orbitals hold 9.74 electrons, and dxy + dx²−y² − (dxz + dyz)/2 − dz² is +0.02, with z along the axis of Vzz. These counts move charge from anions to cations, so they compare only between sites with like neighbours, and to about 0.03 electron. A positive imbalance makes Vzz more positive, but uneven p orbitals, which aren't counted, often outweigh it.", "The isomer shift is against a source in Pt, from the density at the nucleus by a straight line that is fitted to the measured shifts of 12 sites. It misses those by nearly a fifth of their range, so the shift isn't given as a value."]}, "run_times": {"this_property": ["r²SCAN+rVV10 single point with electric field gradients (12 atoms, 120 k-points): 29 s on 4 vCPUs (Intel Xeon).", "r²SCAN+rVV10 single point (12 atoms, 120 k-points): 41 s on 4 vCPUs (AMD EPYC).", "Together these used 4.7 vCPU-minutes."]}}